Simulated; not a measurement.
{"formula": "SrAgP", "space_group": "P6_3/mmc", "property": "lattice thermal conductivity", "of": {"temperature_K": 600}, "method": {"name": "the phonons' Boltzmann equation with three-phonon, four-phonon and isotope scattering, and wave-like tunnelling between branches, on forces from r²SCAN", "program": "The DFT code, phono3py 4.13 and FourPhonon 1.3, with our own scripts for the force constants", "known_error": "In our test of r²SCAN near 300 K on 44 crystals that are bonded in three dimensions, it lay typically 13% above single crystals' measured values and 50% above polycrystals', and one in ten was off by a factor of 2."}, "notes": ["The conductivity is a mean over directions, for the perfect lattice as it is at 0 K, whether or not that survives to this temperature.", "The force constants were fitted to the forces in 92 randomly displaced supercells, with Born charges found by perturbation theory with r²SCAN.", "The strongest bonds set the cubic forces' share, which says little of a loosely held atom.", "The carriers' medians are weighted by the heat that each mode carries, and that of the free path needn't be the product of the other two. These medians follow whichever modes still carry the heat, so more scattering can raise them.", "Branches are counted from the lowest at each wavevector.", "The phonons' mesh has 2,025 wavevectors, and a listed mode's share of the heat is that of all its equivalent wavevectors together. The modes nearest Γ also stand for the longer waves that the mesh misses, so their shares, and those of the lowest frequencies, depend on the mesh. The four-phonon rates are sampled at random, so the lifetime and share of a mode that is scattered mostly that way can be far off.", "Tunnelling between branches is in the conductivity, and is left out of the shares of the heat and of the medians.", "The grains' walls are taken to scatter every phonon. The values by axis within one grain have the bulk crystal's tunnelling.", "Wavevectors q are in the reciprocal axes of the conventional cell."], "structure": {"cell": {"a": 4.407, "c": 8.321}, "sites": [["Sr", "2a", 0, 0, 0], ["Ag", "2c", "1/3", "2/3", 0.25], ["P", "2d", "1/3", "2/3", 0.75]], "relaxed_in": "r²SCAN", "starting_structure": "a measured one from the Crystallography Open Database"}, "values": {"conductivity_W_per_m_K": 1.7, "conductivity_by_axis_W_per_m_K": {"a": 1.8, "b": 1.8, "c": 1.5}, "isotopically_pure_conductivity_W_per_m_K": 1.7, "conductivity_in_100_nm_grains_W_per_m_K": 1.5, "conductivity_by_axis_within_one_100_nm_grain_W_per_m_K": {"a": 1.6, "b": 1.6, "c": 1.3}, "frequency_below_which_heat_is_carried_in_100_nm_grains_cm-1": {"50%": 71, "90%": 140}, "percent_of_heat_by_the_lowest_three_branches_in_100_nm_grains": 51, "lattice_thermal_diffusivity_mm2_per_s": 0.98, "isochoric_heat_capacity_MJ_per_m3_K": 1.75, "heat_carriers": {"median_free_path_nm": 6.6, "median_speed_km_per_s": 1.9, "median_lifetime_ps": 3.8, "percent_of_heat_capacity_that_carries_half_the_heat": 2.9}, "frequency_below_which_heat_is_carried_cm-1": {"50%": 66, "90%": 135}, "percent_of_heat_by_frequency_cm-1": {"0 to 25": 10, "25 to 50": 26, "50 to 75": 25, "75 to 100": 18, "100 to 125": 9, "125 to 150": 5, "150 to 175": 2, "175 to 200": 0, "200 to 225": 0, "225 to 250": 0, "over 250": 5}, "percent_of_heat_by_branch": {"1": 15, "2": 16, "3": 26, "4": 7, "5": 9, "6": 5, "7 to 18": 22}, "modes_that_carry_the_most_heat": [{"branch": 3, "at": "q = (1/15, 0, 0)", "equivalent_wavevectors": 6, "frequency_cm-1": 29, "speed_km_per_s": 4.9, "lifetime_ps": 15, "percent_of_heat": 3.9}, {"branch": 3, "at": "q = (1/15, 0, 1/9)", "equivalent_wavevectors": 12, "frequency_cm-1": 33, "speed_km_per_s": 4.5, "lifetime_ps": 11, "percent_of_heat": 3.8}, {"branch": 1, "at": "q = (1/15, 0, 1/9)", "equivalent_wavevectors": 12, "frequency_cm-1": 18, "speed_km_per_s": 2.4, "lifetime_ps": 24, "percent_of_heat": 2.5}, {"branch": 3, "at": "q = (0, 0, 1/9)", "equivalent_wavevectors": 2, "frequency_cm-1": 17, "speed_km_per_s": 3.8, "lifetime_ps": 52, "percent_of_heat": 2.1}, {"branch": 2, "at": "q = (1/15, 0, 0)", "equivalent_wavevectors": 6, "frequency_cm-1": 16, "speed_km_per_s": 2.7, "lifetime_ps": 23, "percent_of_heat": 1.8}, {"branch": 2, "at": "q = (1/15, 0, 1/9)", "equivalent_wavevectors": 12, "frequency_cm-1": 20, "speed_km_per_s": 2.6, "lifetime_ps": 14, "percent_of_heat": 1.6}, {"branch": 3, "at": "q = (1/15, 1/15, 1/9)", "equivalent_wavevectors": 12, "frequency_cm-1": 51, "speed_km_per_s": 4.2, "lifetime_ps": 5.4, "percent_of_heat": 1.4}, {"branch": 3, "at": "q = (1/15, 0, 2/9)", "equivalent_wavevectors": 12, "frequency_cm-1": 43, "speed_km_per_s": 4.0, "lifetime_ps": 5.7, "percent_of_heat": 1.2}], "heat_capacity_weighted_anharmonic_linewidth_percent_of_frequency": 3.2, "that_linewidth_without_four_phonon_scattering_percent": 2.1, "cubic_forces_at_classical_thermal_displacements_percent_of_harmonic": 30, "four_phonon_percent_of_heat_carrying_phonons_scattering": 25, "tunnelling_percent_of_conductivity": 7}, "ground_state": {"method": "r²SCAN", "program": "dft", "energy_above_hull_meV_per_atom": 0, "magnetic_order": "none"}, "notes_on_the_results": {"notes": ["The conductivity would be 45% higher without four-phonon scattering, and 1% lower in the relaxation-time approximation.", "Our own correction for the longest sound waves, which phono3py's mesh samples poorly, gives 7% of the conductivity.", "Tunnelling isn't calculated again for the mean values without four-phonon scattering, with one isotope of each element and in grains, but is held at 0.13 W/(m K).", "By the fitted force constants, the lowest optical mode at Γ is 77 cm⁻¹, moving the atoms mostly perpendicular to c, with 86% of its kinetic energy on Ag and 14% on P; and the lowest mode of the waves that double the cell, at A, is 47 cm⁻¹, moving the atoms mostly perpendicular to c, with 53% of its kinetic energy on Ag, 35% on Sr and 12% on P.", "A separate calculation of its harmonic spectrum, by frozen waves, found no imaginary mode at its own wavevectors.", "The remaining notes are on the crystal's structure and ground state.", "At its size, the gap in r²SCAN is typically 20 to 40% too narrow, by our tests, and can be under half the real one."]}, "run_times": {"this_property": ["Drawing of randomly displaced supercells: 1 s on 4 vCPUs (AMD EPYC).", "r²SCAN single point, 92 runs: from 8 s (18 atoms, 16 k-points) to 36 s (30 atoms, 12 k-points) on 4 vCPUs (AMD EPYC), summing to 31 min.", "r²SCAN single point, 4 runs (30 atoms): from 12 s (16 k-points) to 14 s (18 k-points) on 16 vCPUs (AMD EPYC), summing to 53 s.", "r²SCAN DFPT permittivity and Born charges with their ground state (6 atoms, 405 k-points, further k-points of its own for the field's response): 79 s on 4 vCPUs (Intel Xeon Platinum 8488C).", "phono3py and FourPhonon, phonon Boltzmann transport with three-phonon scattering and randomly sampled four-phonon processes, after a fit of force constants to given forces (6 atoms, 2,025 three-phonon q-points): 2.5 min on 16 vCPUs (AMD EPYC).", "Together these used 3.1 vCPU-hours."]}}